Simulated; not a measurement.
{"formula": "LaIrGe2Si", "space_group": "I4mm", "property": "band gap", "method": {"name": "HSE06, without phonons or spin–orbit coupling", "program": "dft", "known_error": "In our tests HSE06 closed several narrow gaps, of up to 0.3 eV, and an optical one of 0.75 eV. A zero can also be false where the real crystal has a lower symmetry."}, "structure": {"cell": {"a": 4.413, "c": 9.937}, "sites": [["La", "2a", 0, 0, 0], ["Ir", "2a", 0, 0, 0.3486], ["Ge", "4b", 0, 0.5, 0.2363], ["Si", "2a", 0, 0, 0.5816]], "relaxed_in": "r²SCAN", "starting_structure": "a calculated one from the Open Quantum Materials Database"}, "values": {"band_gap_eV": 0.0, "band_gap_with_spin_orbit_eV": null}, "ground_state": {"method": "r²SCAN", "program": "dft", "energy_above_hull_meV_per_atom": 21, "band_gap_eV": 0.0, "band_gap_with_spin_orbit_eV": 0.0, "magnetic_order": "none"}, "notes_on_the_results": {"notes": ["HSE06 with spin–orbit coupling wasn't run, since so plain a metal would have no gap with it either."]}, "run_times": {"this_property": ["HSE06 single point with band energies (5 atoms, 147 k-points, bands at 4 k-points): 16 s on 16 vCPUs (AMD EPYC)."]}}